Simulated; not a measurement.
{"formula": "Ra2SrRhO6", "space_group": "Fm-3m", "property": "relaxed structure and formation energy", "method": {"name": "r²SCAN", "program": "dft", "known_error": "On oxides and halides in our tests, it missed measured formation enthalpies by 0.07 eV per atom and volumes by 1% on average."}, "notes": ["A learned potential took the relaxation's first steps, and DFT finished it. No distortion of lower symmetry was looked for, except any that an order of spins or orbitals brings, so the crystal may be unstable against one.", "The values with spin–orbit coupling rest on a further run, with no atom moved and the spins started along c. All the others leave it out.", "The hull is built from a list of measured and predicted phases of these elements, in the same method. Most of those were relaxed by a learned potential and then loosely by DFT, which in a few left the potential's cell as it was.", "In our tests the cohesive energies of 22 transition metals missed by 0.4 eV per atom on average, and a compound carries its elements' errors in proportion.", "The formation energy is relative to bcc Ra, fcc Sr (ferromagnetic in r²SCAN, unlike the real metal; the moments lower that metal by about 8 meV per Sr atom), fcc Rh and O₂ molecules.", "Nearly all the compounds of Ra from which the hull is built are copies of like elements' compounds, so a missing competing phase is likelier than usual.", "Radium has no stable isotope, so this crystal is radioactive.", "Its gap is called direct or indirect in the zone of the magnetic cell, which is twice as large as the crystal's primitive cell and folds its bands.", "The magnetic orders were compared without spin–orbit coupling, which is strong on Rh, and can change which is lowest.", "r²SCAN can choose the wrong magnetic order, or give one to a crystal that really has none."], "caution": "Some of these results are doubtful; see the notes after them.", "values": {"formation_energy_eV_per_atom": -2.137, "energy_above_hull_meV_per_atom": 0, "cohesive_energy_eV_per_atom": 4.86, "band_gap_eV": 0.55, "gap_is_direct": true, "least_direct_gap_eV": 0.55, "density_g_per_cm3": 7.65, "volume_Å3_per_atom": 16.04, "magnetic_order": "antiferromagnetic", "kind_of_order_is_decided_in_this_method": true, "net_moment_μB_per_formula_unit": 0.0, "formation_energy_with_spin_orbit_eV_per_atom": -2.137, "band_gap_with_spin_orbit_eV": 0.56, "dimensions_of_bonding": 3, "is_polar": false, "nearest_neighbours_Å": {"Rh–O": 1.92, "Sr–O": 2.39, "Ra–O": 3.06}, "neighbours": {"Ra": "12 O at 3.06 Å [RaO₁₂ cuboctahedron]", "Sr": "6 O at 2.39 Å [SrO₆ octahedron]", "Rh": "6 O at 1.92 Å [RhO₆ octahedron]", "O": "1 Rh at 1.92 Å, 1 Sr at 2.39 Å and 4 Ra at 3.06 Å"}, "shortest_distances_of_other_pairs_Å": {"Ra–Sr": 3.73, "Ra–Rh": 3.73}, "lowest_mixture_of_other_formulas": [{"formula": "RaRhO3", "space_group": "P6_3/mmc", "share_of_atoms": 0.5, "formation_energy_eV_per_atom": -1.818, "structure_is_by_analogy": true}, {"formula": "RaO2", "space_group": "I4/mmm", "share_of_atoms": 0.3, "formation_energy_eV_per_atom": -1.966, "structure_is_by_analogy": true}, {"formula": "SrO", "space_group": "Fm-3m", "share_of_atoms": 0.2, "formation_energy_eV_per_atom": -2.976, "structure_is_from": "the Materials Project"}], "energy_above_that_mixture_meV_per_atom": -43}, "structure": {"cell": {"a": 8.625}, "sites": [["Ra", "8c", 0.25, 0.25, 0.25], ["Sr", "4a", 0, 0, 0], ["Rh", "4b", 0.5, 0.5, 0.5], ["O", "24e", 0.2769, 0, 0]], "relaxed_in": "r²SCAN", "before_relaxation": {"source": "a guess, made by putting other elements into another crystal's structure, with its cell estimated from like compounds, by learned potentials and a fit to DFT's volumes", "space_group": "P2_1/c", "cell": {"a": 6.155, "b": 6.1, "c": 10.536, "beta": 124.9}, "sites": [["Ra", "4e", 0.2549, 0.0162, 0.7518], ["Sr", "2a", 0, 0, 0], ["Rh", "2d", 0.5, 0, 0.5], ["O", "4e", 0.2177, 0.0073, 0.2773], ["O", "4e", 0.2893, 0.7049, 0.0323], ["O", "4e", 0.3331, 0.2484, 0.5331]]}}, "notes_on_the_results": {"notes": ["The crystal's relaxation began in space group P2_1/c with 20 atoms in the primitive cell, and ended within 0.03 Å of the higher symmetry of space group Fm-3m.", "Through its 12 O, Ra shares faces with 6 Ra, 4 Sr and 4 Rh, and corners with 12 Ra. Through its 6 O, Sr shares faces with 8 Ra, and corners with 6 Rh. Through its 6 O, Rh shares faces with 8 Ra, and corners with 6 Sr.", "Another structure of this formula, one built by analogy with a form of Ba₂SrRhO₆, in space group C2/m, is level with the crystal, and has nearly the same volume.", "Without a U, the gap in r²SCAN of a compound with moments on an open d shell can be several times too narrow."]}, "run_times": {"relaxation_and_ground_state": ["The learned potential PET-MAD, first guess at the structure, which DFT may not use (20 atoms): 13 s on 4 vCPUs (Intel Xeon).", "r²SCAN single point, 4 runs (20 atoms): from 30 s (36 k-points, light settings) to 1.7 min (36 k-points, spin-polarised) on 4 vCPUs (Intel Xeon), summing to 4.8 min.", "r²SCAN single point, 9 runs (spin-polarised): from 25 s (40 atoms, 16 k-points, light settings) to 2.2 min (40 atoms, 18 k-points, light settings) on 16 vCPUs, summing to 9.8 min.", "r²SCAN relaxation, 5 runs (spin-polarised): from 73 s (20 atoms, 108 k-points, 2 steps) to 20 min (40 atoms, 32 k-points, 23 steps) on 16 vCPUs (Intel Xeon), summing to 30 min.", "r²SCAN single point with band energies, 4 runs (20 atoms, spin-polarised): from 27 s (36 k-points, bands at 13 k-points) to 2.7 min (108 k-points, bands at 225 k-points) on 16 vCPUs (Intel Xeon), summing to 5.2 min.", "r²SCAN+SOC single point with band energies (20 atoms, 36 k-points, bands at 13 k-points): 3.0 min on 16 vCPUs (Intel Xeon).", "Together these used 13 vCPU-hours."]}}